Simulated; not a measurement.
{"formula": "Nd11Ni4In9", "space_group": "Cmmm", "property": "orbital make-up of the electronic states", "method": {"name": "r²SCAN, with Löwdin's projections of the states", "program": "our DFT code", "known_error": "In our tests on 61 crystals, our DFT code and VASP agreed within 0.05 eV on a centre and 1 point on a share nine times in ten, but another choice of orbitals often changes a share by 10 to 60% of itself, and typically moves a centre by 0.1 eV, or by 0.3 for an early metal's d and 0.7 for a metal's p."}, "notes": ["Our DFT code projects the states on free atoms' orbitals, made orthogonal by Löwdin's method, and our own script averages over energy, so counts and shares are approximate.", "A shell's centre is the mean energy of the middle 80% of its filled states, over all its element's atoms, and its marks are the means around their 10% and 90% points. Its count includes its share of the bonds, so a formally empty shell has one too.", "Energies are from the Fermi level, and states are counted down to −12 eV, or −17 for Nd 5d, In 5s and In 5p. A shell may have gaps between its marks, so its centre is a mean and needn't be a level. Weight in a distant band can pull a mark far out, and the centre too.", "Densities of states are of both spins, and are converged to about 5%, except beside narrow peaks and in dips. Those at the Fermi level are averaged over about 0.1 eV, so beside a steep edge they take in its tail.", "The rest of the states lies in shells that aren't named, such as most elements' outer s, or in no orbital, as between the atoms. Most metals' empty p shells aren't projected on, so their neighbours' counts and shares take in part of that weight.", "The d shell of Nd is wide enough to take in part of the neighbours' states, so its weight in the filled states and at the Fermi level can be too high.", "These states are calculated without spin–orbit coupling, which would split In 5p.", "The remaining notes are on the crystal's structure and ground state.", "Nd is calculated as trivalent, with its 4f electrons held in the core, so their moment and levels are left out. Its PAW file is pslibrary's, regenerated with an added f projector that was set by agreement with VASP."], "structure": {"cell": {"a": 14.802, "b": 22.176, "c": 3.762}, "sites": [["Nd", "2a", 0, 0, 0], ["Nd", "4g", 0.3133, 0, 0], ["Nd", "4i", 0, 0.1622, 0], ["Nd", "4i", 0, 0.3748, 0], ["Nd", "8p", 0.2475, 0.1692, 0], ["Ni", "8q", 0.1534, 0.3984, 0.5], ["In", "2c", 0.5, 0, 0.5], ["In", "8q", 0.102, 0.2655, 0.5], ["In", "8q", 0.1511, 0.0694, 0.5]], "relaxed_in": "r²SCAN", "starting_structure": "a calculated one from the Materials Project"}, "values": {"filled_shells": {"Nd 5d": {"electrons_per_atom": 2.3, "centre_eV": -1.87, "lower_mark_eV": -4.9, "upper_mark_eV": -0.3}, "Ni 3d": {"electrons_per_atom": 8.9, "centre_eV": -1.82, "lower_mark_eV": -2.3, "upper_mark_eV": -1.1}, "In 5s": {"electrons_per_atom": 1.2, "centre_eV": -5.64, "lower_mark_eV": -7.0, "upper_mark_eV": -3.2}, "In 5p": {"electrons_per_atom": 2.2, "centre_eV": -1.85, "lower_mark_eV": -4.5, "upper_mark_eV": -0.5}}, "states_at_the_fermi_level_per_eV_per_atom": 0.57, "mean_states_per_eV_per_atom_in_ranges_from_the_fermi_level": {"−1.5 to 0 eV": 0.8, "−0.3 to 0 eV": 0.62, "0 to 0.3 eV": 0.55, "0 to 1.5 eV": 0.69}, "shares_at_the_fermi_level_percent": {"Nd 5d": 59, "In 5p": 22, "Ni 3d": 9, "In 5s": 2, "the rest": 7}, "states_at_the_fermi_level_per_eV_per_atom_of_its_element": {"Nd 5d": 0.74, "Ni 3d": 0.3, "In 5s": 0.034, "In 5p": 0.34}}, "ground_state": {"method": "r²SCAN", "program": "our DFT code", "energy_above_hull_meV_per_atom": 0, "magnetic_order_without_4f_moments": "none"}, "notes_on_the_results": {"notes": ["Within 1.5 eV of the Fermi level the density of states, per eV and atom and averaged over about 0.1 eV, is highest (1.30) at the lower end of that range. Within 1.5 eV of the Fermi level it is lowest (0.55) at +0.25 eV."]}, "run_times": {"this_property": ["Our DFT code, r²SCAN single point with density of states (24 atoms, 90 k-points, 648-point k-mesh for the density of states): 2.1 min on 16 vCPUs (AMD EPYC)."]}}